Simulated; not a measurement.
{"material": "amorphous Al₆₁Ti₃₉ oxide", "nominal_atomic_percent": {"Al": 22.63, "O": 62.89, "Ti": 14.47}, "how_its_cells_were_made": "The learned potential PET-MAD-S 1.6 cooled 6 melts of about 97 atoms (starting temperature 3000 to 3500 K) at 65 to 78 K/ps, with its pressure corrected to DFT's, to 45% of their starting temperature, and then to 300 K in a few ps. VASP, in r²SCAN+rVV10 without spin, then relaxed each glass's atoms and volume at 0 K. Springs kept the hot anions from pairing. So fast a quench leaves more disorder than a real glass has, and the composition may really crystallise or unmix.", "cell": "Number 4 of 6. One cell's values scatter about the glass's.", "atoms_in_the_cell": {"Al": 22, "O": 61, "Ti": 14}, "structure": {"method": "A learned potential's quench, last relaxed in r²SCAN+rVV10 by our DFT code.", "cubic_cell_side_angstrom": 10.146, "positions_angstrom": {"Al": [[4.08, 7.64, 1.57], [6.63, 7.39, 0.13], [2.4, 8.96, 7.05], [0.62, 1.23, 8.14], [7.83, 9.74, 8.75], [8.36, 5.2, 8.6], [4.61, 1.7, 3.02], [0.56, 6.7, 8.95], [1.74, 9.35, 10.11], [3.05, 5.55, 0.35], [3.56, 4.37, 4.04], [9.18, 8.12, 1.06], [8.53, 4.28, 5.52], [2.91, 6.0, 7.43], [4.33, 0.04, 5.26], [7.89, 2.26, 7.84], [7.1, 1.78, 1.2], [1.14, 3.46, 3.37], [6.84, 1.97, 5.09], [9.75, 1.81, 5.14], [9.92, 0.86, 1.87], [2.09, 3.15, 6.27]], "O": [[5.76, 3.21, 8.65], [1.9, 4.84, 6.58], [7.35, 7.86, 4.07], [6.11, 6.81, 6.36], [9.99, 7.01, 2.52], [8.39, 4.6, 2.63], [1.49, 7.1, 4.92], [9.92, 3.49, 4.49], [0.91, 1.8, 6.47], [4.5, 5.35, 5.16], [7.1, 2.16, 3.09], [4.74, 6.21, 0.52], [9.0, 5.91, 5.01], [9.47, 6.26, 7.72], [4.51, 5.26, 7.92], [4.73, 3.54, 3.04], [9.03, 0.83, 8.28], [8.22, 0.73, 4.92], [3.65, 7.64, 7.07], [6.88, 5.79, 9.42], [0.5, 1.29, 3.51], [5.67, 8.49, 1.34], [7.24, 9.17, 7.16], [3.88, 1.27, 9.63], [1.72, 9.99, 8.38], [2.5, 9.83, 5.47], [2.08, 5.03, 3.31], [8.13, 8.33, 9.68], [6.48, 1.68, 6.93], [5.63, 8.49, 9.05], [7.52, 4.75, 7.05], [1.04, 2.62, 9.23], [3.39, 9.0, 0.5], [4.09, 7.39, 3.36], [6.84, 3.8, 4.93], [3.56, 3.87, 0.28], [2.51, 2.97, 4.55], [9.78, 5.33, 9.96], [1.17, 0.66, 0.76], [8.69, 2.69, 6.33], [9.46, 8.59, 5.7], [5.55, 8.91, 5.27], [6.76, 0.73, 9.69], [8.96, 9.62, 1.86], [1.64, 8.86, 2.82], [8.88, 2.08, 1.07], [2.18, 5.95, 9.07], [3.56, 2.6, 7.09], [3.94, 0.0, 3.46], [2.5, 6.73, 1.47], [8.5, 3.43, 8.99], [6.32, 5.82, 3.31], [1.02, 3.34, 1.57], [5.16, 1.54, 4.77], [0.53, 8.06, 10.14], [5.5, 1.03, 1.62], [1.26, 7.62, 7.44], [7.8, 6.99, 1.46], [6.46, 3.52, 0.98], [2.94, 1.76, 2.21], [4.39, 10.09, 7.15]], "Ti": [[2.14, 0.14, 3.62], [6.67, 3.96, 2.92], [5.42, 8.38, 7.24], [5.74, 5.02, 6.61], [9.9, 3.51, 0.18], [0.06, 6.97, 6.03], [4.78, 1.73, 7.95], [5.5, 7.07, 4.4], [8.25, 6.35, 3.11], [1.55, 6.92, 3.12], [7.79, 9.12, 5.35], [2.54, 2.26, 0.54], [5.54, 4.49, 9.87], [5.1, 9.93, 0.31]]}}, "density": {"method": "The volume that VASP's r²SCAN+rVV10 gave after the learned potential's quench.", "known_error": "It was 4% from the measured density (root mean square) in 45 oxide glasses and dense films.", "g_per_cm3": 3.56}, "thermal_conductivity": {"method": "Calculated by the harmonic theory of Allen and Feldman, in r²SCAN+rVV10 without spin, by our plane-wave PAW DFT code. That relaxed the cell's atoms again at its volume, to 0.003 eV/Å, and found its force constants by perturbation theory, at 500 eV and Γ. They were interpolated to 4×4×4 wavevectors, with the long-ranged forces of the Born charges. A mode's diffusivity sums its couplings to the others by the heat flux, and we gave that sum's delta function a Gaussian's standard deviation of 1.4 meV, which is four spacings of the lower half of the modes. The modes have Bose–Einstein statistics, and the structure is frozen at every temperature. Anharmonicity, the long free paths of sound waves, any electrons' heat and a film's interfaces are left out.", "known_error": "It usually reads low, and it failed its check on films. For about 55 bulk oxide glasses at room temperature, it gave a median 0.8 of the measured value, and 0.65 to 1.1 for eight in ten. About a quarter of those were measured as diffusivities, which we multiplied by our own heat capacities. For 19 oxide and nitride films the median was 0.8 too, but that range was 0.5 to 1.6, and it predicted the changes between one laboratory's films no better than assuming none. In–Zn and In–Ga–Zn oxides read 0.45 to 0.75, and no oxide of Hf or Zr could be checked. Other temperatures are nearly unchecked, and the cold values can be much lower still, as Si₃N₄'s was at 100 K.", "cautions": ["Some of these results are doubtful; see the notes after them."], "at_300_k_w_per_m_k": 1.42, "along_x_y_and_z_at_300_k_w_per_m_k": [1.44, 1.45, 1.35], "by_temperature_w_per_m_k": {"100 K": 0.563, "150 K": 0.877, "200 K": 1.12, "250 K": 1.29, "300 K": 1.42, "400 K": 1.58, "500 K": 1.67, "600 K": 1.73}, "notes_on_the_results": {"cautions": ["In this cell, some interpolated modes away from Γ are imaginary, and are left out."]}}, "dielectric_response": {"method": "Perturbation theory in r²SCAN+rVV10 by our DFT code, on a shifted 2×2×2 mesh, with the ions' part from the harmonic modes at Γ. One soft mode can dominate that part in a cell.", "known_error": "These weren't themselves checked against measurements. In 356 oxide cells both constants were a median 2% above those of a method in VASP, whose static constant erred by about 25% against measured oxides. That one was 1.6 to 1.8 times too high for five of nine films with much La or Zr, and only 0.4 to 0.6 of the four highest measured constants, those of Nb₂O₅, SrTa₂O₆, LaLuO₃ and a bismuth borate.", "electronic_dielectric_constant": 3.96, "static_dielectric_constant": 39.9, "mean_born_charges_e": {"Al": 3.07, "O": -2.19, "Ti": 4.69}}, "run_times": ["r²SCAN+rVV10 relaxation, perturbation theory with a field and Allen–Feldman sums in our DFT code (97 atoms): 364 s on 16 vCPUs (AMD EPYC)."]}